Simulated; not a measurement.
{"formula": "Sr2ScTaO6", "space_group": "P2_1/c", "property": "effective masses", "method": {"name": "r²SCAN without spin–orbit coupling or phonons, as the bare bands' conductivity masses, averaged over each edge's carriers at 300 K", "program": "The DFT code and BoltzTraP2 26.3.1", "known_error": "We have no test on bands as narrow as its holes', whose masses depend strongly on the functional, and whose real carriers often hop as small polarons, while in our tests the electrons' masses of 12 semiconductors were 8% off HSE06's."}, "notes": ["A carrier's mass is the harmonic mean over directions.", "The distance to the next band is the least at one k-point, among the states within 0.1 eV of the edge.", "Spin–orbit coupling on its heavy atoms can change the masses markedly.", "Coordinates of k are in the reciprocal axes of the conventional cell.", "The remaining notes are on the crystal's structure and ground state.", "In a wide-gap oxide of Ti, V, Nb, Ta, Mo or W, the gap in r²SCAN is typically 0 to 15% below the measured edge of absorption, by our tests."], "structure": {"cell": {"a": 5.703, "b": 5.704, "c": 9.862, "beta": 125.28}, "sites": [["Sr", "4e", 0.2539, 0.0201, 0.7499], ["Sc", "2a", 0, 0, 0], ["Ta", "2d", 0.5, 0, 0.5], ["O", "4e", 0.197, 0.0098, 0.2569], ["O", "4e", 0.2619, 0.7173, 0.0309], ["O", "4e", 0.3153, 0.2299, 0.0316]], "relaxed_in": "r²SCAN", "starting_structure": "a calculated one from the Materials Project"}, "values": {"electron_mass_mₑ": 0.83, "electron_masses_by_direction_mₑ": {"normal to the ab plane": 0.72, "along b": 0.86, "along a": 0.95}, "electron_density_of_states_mass_mₑ": 1.3, "effective_density_of_conduction_states_at_300_K_per_cm3": 3.5e+19, "conduction_bottom_at": "Γ", "distance_to_the_next_conduction_band_eV": 0.0, "hole_mass_mₑ": 3.6, "hole_masses_by_direction_mₑ": {"at 3° from a": 3.3, "at 3° from the normal to the ab plane": 3.7, "along b": 3.8}, "hole_density_of_states_mass_mₑ": 9.8, "effective_density_of_valence_states_at_300_K_per_cm3": 7.7e+20, "valence_top_at": "zone-boundary point k = (0.5, 0.5, −0.5)", "distance_to_the_next_valence_band_eV": 0.0}, "ground_state": {"method": "r²SCAN", "program": "dft", "energy_above_hull_meV_per_atom": 0, "magnetic_order": "none"}, "notes_on_the_results": {"notes": ["Two bands meet at the valence top."]}, "run_times": {"this_property": ["r²SCAN single point with band energies, 6 runs (20 atoms, 36 k-points): from 13 s (bands at 63 k-points) to 34 s (bands at 320 k-points) on 16 vCPUs (AMD EPYC), summing to 1.9 min.", "r²SCAN single point with band energies (20 atoms, 36 k-points, bands at 1 k-point): 10 s on 4 vCPUs (AMD EPYC).", "BoltzTraP2, band interpolation and Boltzmann transport (20 atoms, 14 bands, 673 irreducible k-points): 30 s on 4 vCPUs (AMD EPYC).", "Together these used 34 vCPU-minutes."]}}